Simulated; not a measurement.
{"formula": "VFeP", "space_group": "Pnma", "property": "plasma frequency and Fermi velocity", "method": {"name": "r²SCAN", "program": "The DFT code and BoltzTraP2 26.3.1", "known_error": "In our tests on 28 metals, its plasma frequencies missed the measured ones by 13% in the median and were mostly too high, most of all in the magnets Fe and FeSn, at 1.7 and 2.6 times the measured."}, "notes": ["BoltzTraP2 interpolated the bands from 660 irreducible k-points. The sums over the Fermi surface are at 300 K, without spin–orbit coupling. The plasma frequency is Drude's, unscreened. All electrons are taken to have one mean free path λ, which isn't calculated. Correlations that make electrons heavier are left out.", "These are the figures of the magnetic order that is given, and can change much with that order."], "caution": "Some of these results are doubtful; see the notes after them.", "structure": {"cell": {"a": 5.855, "b": 3.486, "c": 6.623}, "sites": [["V", "4c", 0.0234, 0.25, 0.1761], ["Fe", "4c", 0.1428, 0.25, 0.5628], ["P", "4c", 0.2707, 0.25, 0.8782]], "relaxed_in": "r²SCAN", "starting_structure": "a calculated one from the Materials Project"}, "values": {"plasma_frequency_eV": 0.72, "rms_fermi_velocity_1e5_m_per_s": 1.06, "resistivity_times_mean_free_path_1e-16_ohm_m2": 109, "lowest_plasma_frequency_eV": 0.66, "highest_plasma_frequency_eV": 0.78, "resistivity_times_mean_free_path_along_best_axis_1e-16_ohm_m2": 94.9, "resistivity_times_mean_free_path_along_worst_axis_1e-16_ohm_m2": 125}, "ground_state": {"method": "r²SCAN", "program": "dft", "energy_above_hull_meV_per_atom": 0, "magnetic_order": "antiferromagnetic"}, "notes_on_the_results": {"notes": ["The plasma frequency is 0.78 eV along b, 0.70 along a and 0.66 along c, with a root mean square of 0.72.", "The resistivity times λ is 94.9 × 10⁻¹⁶ Ω m² along b, 112 along a and 125 along c, with a harmonic mean of 109.", "In this method it has few carriers, whose number rests on a slight overlap of the bands, so these figures are only rough.", "The remaining notes are on the crystal's structure and ground state.", "Learned potentials relaxed some other structures of this formula and put them higher, and DFT didn't calculate them, so one may still be lower.", "DFT often gives a metal weak moments that the real one lacks, so this one's may not be real."]}, "run_times": {"this_property": ["r²SCAN single point with band energies, 5 runs (12 atoms, 600 k-points, spin-polarised): from 2.4 min (bands at 320 k-points) to 3.5 min (bands at 105 k-points) on 16 vCPUs (AMD EPYC), summing to 14 min.", "BoltzTraP2, band interpolation and Boltzmann transport, 3 runs (12 atoms, 14 bands): from 6 s (105 irreducible k-points) to 8 s (660 irreducible k-points) on 4 vCPUs (AMD EPYC), summing to 20 s.", "Together these used 3.8 vCPU-hours."]}}